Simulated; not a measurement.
{"step": "SiCl4* → SiCl3* + Cl*", "covered_by": "PF3*, 3 in the cell, or 2.9 a nm²", "face": "δ-Ni₂Si(100)", "about": "Part of a network of reactions for the thermal atomic layer deposition of Ni2Si on itself. The slab was cut from the crystal at rev-vdW-DF2's lattice (a = 5.016, b = 3.715, c = 7.040 Å), and is 6.9 Å thick, with its lowest 44% of atoms held and Ni outermost. In rev-vdW-DF2 it had the lowest surface energy, by only 1 to 3%, of 57 endings of 9 low-index faces that aren't polar, each in its smallest cell, at chemical potentials midway between those of the film's equilibria with its two neighbouring solids. In rev-vdW-DF2's tests of this slab with Cl, CO and an adatom, a finer k-mesh than the energies' moved an energy of adsorption by up to 0.007 eV (0.5%), a wider cell (where the site was the same) by 0.009 eV (0.7%), and more held layers by 0.07 eV (5.0%), where the percentages are of those energies' mean size. The film is taken to be this form of the crystal, though it may grow in another, or be amorphous.", "method": "Plane-wave PAW DFT in our DFT code. rev-vdW-DF2 made the structures and vibrations, from starts that learned potentials proposed, and r²SCAN+rVV10, optB88-vdW and RPBE are single points on those structures. optB88-vdW is close kin to rev-vdW-DF2, so their agreement shows little. RPBE has no dispersion, so it binds large fragments too weakly, to the slab and to each other. A star marks what is adsorbed. Energies are electronic, with no zero-point energy unless they say so. PET-MAD ran with D3 dispersion. The slab is Ni48Si24, with its lowest 32 atoms held, in a cell of 1.05 nm² by 25 Å, with a dipole correction. Its k-mesh is 2×2 shifted for structures and 3×3 for energies, which are extrapolated from a Gaussian smearing of 0.2 eV. Each energy had a search for lower electronic states. rev-vdW-DF2's also tested for a magnet, and the other methods have spin only where it found one. In a bond or a structure the slab's atoms are marked (s) and the layer's (l), and z is from the slab's highest atom under the layer alone. Atoms count as bonded within 1.22 times the sum of their covalent radii plus 0.1 Å, and hollows of different stacking aren't told apart. Wavenumbers are with the slab held still, so by the reduced mass the stretch of a bond to one of its atoms is too low, by up to about half where that atom is much the lighter. The layer is held still too, so the stretch of a heavy atom's bond to one of its light atoms can be several times too low. The layer's copies are spectators, and whatever the equation names is added to them. Every structure has that same count, which stay whole on the slab but are arranged anew, and its energy is taken against the layer alone, as its own search arranged it, which needn't be the lowest way. What is added can squeeze the spectators into the rest of a small cell, which can cost more than on a wide face at this coverage. Only a metal atom that is added, bare or in a complex, may bond to spectators, and not if one of its ligands is their like. Any other bond to one counts as another species, and so as another step. Whether such a layer would form, or last at a process's temperature, isn't tested here. Each reactant and product is at its lowest found, in a cell of its own with the whole layer. But SiCl4* was sought by landing the free molecule, so a lower form may lie behind a barrier. A path may pass through such a form, and the values still count from the given one.", "the_layer_alone_in_rev-vdW-DF2": {"copies_by_their_bonds": {"P to 1 Ni": 3}}, "search": "The learned potential PET-MAD began 18 scans and 40 guesses with the bonds half made, tried tops in 64 further arrangements of the spectators, and refined the lowest. DFT tried 2 of its lowest paths, and a lower one may exist. Moves between sites, of the spectators too, are taken to be faster than the step.", "known_errors": ["Against 15 barriers of small molecules on Ru, Rh, Ir and NiAl, derived from measurements (three are those of functionals that match molecular beams, one of them RPBE), the mean absolute error was 0.41 eV (46% of the mean size) in rev-vdW-DF2, 0.50 (55%) in r²SCAN+rVV10, 0.35 (39%) in optB88-vdW and 0.16 (18%) in RPBE. On average rev-vdW-DF2 put the 7 from the gas 0.56 eV (77%) too low, the 5 splittings on the surface 0.29 eV (31%) too low and the 3 recombinations 0.28 eV (22%) too high. In rev-vdW-DF2, 29 differences between them of over 0.2 eV (0.87 on average) were 58% off, and 86% had the right sign. So rev-vdW-DF2 missed our pass mark (0.2 eV and 25%, with differences under 50% off and 85% right in sign). RPBE met it. Trends between faces are barely tested. No measured case had a halogen, a precursor or a large ligand, or was on Mo or a silicide.", "That check is of clean faces. Among spectators only two values were checked, water's binding among O on Ru and CO's barrier to burning among O on Rh (with 0.44 of a layer, against the measured 0.5), and the mean absolute error was 0.18 eV (20% of the mean size) in rev-vdW-DF2, 0.33 (37%) in r²SCAN+rVV10, 0.18 (21%) in optB88-vdW and 0.27 (30%) in RPBE. These are too few for a pass.", "A lower arrangement may exist. A fragment that is no step's reactant has seldom had such a start.", "Of 161 random states and tops on covered faces, a search twice as long from another seed found one lower by over 0.1 eV for 29 (18%), by 1.12 eV at most, and only a higher one for 25. It found one for 1 of the 2 that had none.", "In 14 random cases with no spin in the narrower cells, VASP's r²SCAN+rVV10 gave the saddles' heights over their two ends within 0.008 eV of this program's on average (1.0% of their mean size), and 0.04 eV at worst."], "outcome": "The top is a saddle that was converged on DFT's forces, with a negative curvature along its mode. DFT relaxations from its two sides gave the structures before and after it. Those could stop at 0.05 eV/Å, so either may be a shelf and no true minimum. The saddle's mode hardly changes the reacting Si–Cl distance, so it's mainly another motion, such as a turn, a slide or an approach to the slab.", "top_above_the_reactants_eV": {"covered": {"rev-vdW-DF2": 0.49, "r²SCAN+rVV10": 0.52, "optB88-vdW": 0.55, "RPBE": 0.87, "range": "0.38 eV, 63% of their mean size (0.06 eV without RPBE)"}, "clean": {"rev-vdW-DF2": 0.4, "r²SCAN+rVV10": 0.45, "optB88-vdW": 0.44, "RPBE": 0.5}}, "top_above_the_free_molecule_eV": {"covered": {"rev-vdW-DF2": -0.19, "r²SCAN+rVV10": -0.24, "optB88-vdW": -0.35, "RPBE": 1.39, "range": "1.74 eV, 321% of their mean size (0.16 eV without RPBE)", "signs": "differ, but only by RPBE's"}, "clean": {"rev-vdW-DF2": -0.55, "r²SCAN+rVV10": -0.7, "optB88-vdW": -0.55, "RPBE": 0.59}}, "top_above_the_products_eV": {"covered": {"rev-vdW-DF2": 1.71, "r²SCAN+rVV10": 1.94, "optB88-vdW": 1.67, "RPBE": 1.43, "range": "0.51 eV, 30% of their mean size (0.27 eV without RPBE)"}, "clean": {"rev-vdW-DF2": 1.55, "r²SCAN+rVV10": 1.62, "optB88-vdW": 1.54, "RPBE": 1.52}}, "reaction_energy_eV": {"covered": {"rev-vdW-DF2": -1.22, "r²SCAN+rVV10": -1.42, "optB88-vdW": -1.11, "RPBE": -0.56, "range": "0.86 eV, 80% of their mean size (0.31 eV without RPBE)", "signs": "agree"}, "clean": {"rev-vdW-DF2": -1.15, "r²SCAN+rVV10": -1.18, "optB88-vdW": -1.1, "RPBE": -1.02}}, "rise_of_the_top_from_the_clean_face_eV": {"rev-vdW-DF2": 0.35, "r²SCAN+rVV10": 0.45, "optB88-vdW": 0.2, "RPBE": 0.8, "range": "0.60 eV, 133% of their mean size (0.25 eV without RPBE)", "signs": "agree"}, "rates": {"about": "By transition-state theory, at kT/h over the highest in free energy of the top and the two sides, with no tunnelling, diffusion or count of equivalent paths. Where two fragments meet, a constant is per site, and is to be multiplied by both coverages. The adsorbate's atoms vibrate harmonically on a rigid slab, with imaginary modes and those under 50 cm⁻¹ raised to that, which understates the entropy of what is loosely bound. They leave out the layer's own vibrations and the entropy of its arrangements.", "°C": [200, 300, 400], "forward": {"rev-vdW-DF2_zero_point_change_to_the_top_eV": -0.02, "rev-vdW-DF2_prefactor_over_the_top_at_300_°C_per_s": "1.3e+12", "log10_rate_constant_per_s": {"rev-vdW-DF2": [7.1, 8.0, 8.6], "r²SCAN+rVV10": [6.8, 7.7, 8.4], "optB88-vdW": [6.4, 7.4, 8.1], "RPBE": [3.0, 4.6, 5.7], "range": [4.1, 3.4, 2.9], "range_without_RPBE": [0.7, 0.6, 0.5]}}, "backward": {"rev-vdW-DF2_zero_point_change_to_the_top_eV": 0.0, "rev-vdW-DF2_prefactor_over_the_top_at_300_°C_per_s": "5.0e+12", "log10_rate_constant_per_s": {"rev-vdW-DF2": [-5.5, -2.3, -0.1], "r²SCAN+rVV10": [-8.0, -4.4, -1.8], "optB88-vdW": [-5.0, -1.9, 0.2], "RPBE": [-2.6, 0.1, 2.0], "range": [5.4, 4.5, 3.8], "range_without_RPBE": [3.0, 2.5, 2.0]}}, "from_the_gas": {"about": "Of an ideal gas that is trapped at every collision, and then either leaves or takes this step, on 15 sites a nm². It assumes a free way to where the path begins, which may be a ready hole in the layer, so the real chance may be orders of magnitude lower.", "collisions_per_site_and_s_at_10_Pa": [6200.0, 5600.0, 5200.0], "log10_chance_per_collision_if_the_way_in_is_free": {"rev-vdW-DF2": [-2.5, -2.7, -2.8], "r²SCAN+rVV10": [-2.0, -2.2, -2.4], "optB88-vdW": [-0.9, -1.4, -1.6], "RPBE": [-19.4, -16.6, -14.6], "range": [18.5, 15.2, 13.0], "range_without_RPBE": [1.6, 1.3, 1.2]}}}, "in_rev-vdW-DF2": {"apart": {"SiCl4*": "Cl to 1 Ni", "Cl*": "Cl to 2 Ni", "SiCl3*": "Cl to 1 Ni; Si to 1 Ni"}, "along_the_path": {"before": {"eV_against_the_top_on_the_structures_mesh": -0.38, "parting_Si2–Cl3_Å": 2.07, "bonded": "Cl to 1 Ni (×2)"}, "top": {"eV_against_the_top_on_the_structures_mesh": 0.0, "parting_Si2–Cl3_Å": 2.09, "bonded": "Cl to 1 Ni (×3); Si to 1 Ni"}, "after": {"eV_against_the_top_on_the_structures_mesh": -0.97, "parting_Si2–Cl3_Å": 3.22, "bonded": "Cl to 1 Ni (×2); Si to 2 Ni; Cl to 1 Ni and 1 Si"}}, "at_the_top": {"bonds_to_the_slab_Å": {"Cl1–Ni(s)": [2.4], "Si2–Ni(s)": [2.71], "Cl3–Ni(s)": [2.3], "Cl5–Ni(s)": [2.29]}, "own_bonds_Å": {"Cl1–Si2": 2.1, "Si2–Cl3": 2.09, "Si2–Cl4": 2.07, "Si2–Cl5": 2.12}, "bader_charge_e": -0.07, "bader_charges_e": {"Cl1": -0.65, "Si2": 2.59, "Cl3": -0.66, "Cl4": -0.7, "Cl5": -0.65}, "work_function_eV": {"the_layer_alone": 5.45, "with_it": 5.16}, "wavenumbers_cm-1": "72i 50 56 67 80 96 139 166 190 222 234 314 484 496 518", "to_the_nearest_spectators_Å": ["Cl3–F(l) 2.97", "Cl5–F(l) 3.22", "Cl5–F(l) 3.34"], "structure_Å": "Cl1 0.00 0.00 1.96; Si2 -1.80 -0.98 2.42; Cl3 -1.88 -3.05 2.22; Cl4 -1.73 -0.79 4.47; Cl5 -3.67 -0.01 2.13; Ni(s) 0.16 -0.48 -0.38; Ni(s) -1.66 -2.30 0.05; Ni(s) -4.23 0.18 -0.08; F(l) -1.07 -5.91 2.22; F(l) -5.21 2.77 2.63; F(l) -6.87 -1.00 2.15"}}, "notes": ["On the clean face, the saddle's mode hardly changes the reacting Si–Cl distance, so it's mainly another motion, such as a turn, a slide or an approach to the slab.", "In RPBE the reactant lies above the free molecule at this structure, so barriers and rates from that state mean little there."], "doubts": ["The barrier to getting through the layer from the gas has no estimate here, and may be what limits this step."], "run_times": ["a search for a fragment's layers with the learned potential PET-MAD (120 atoms): 4,139 s on 16 vCPUs (AMD EPYC).", "anneals by molecular dynamics, and relaxations with a learned potential, and not DFT (84 atoms): 119 s on one shared H100.", "relaxations with a learned potential, and not DFT (84 atoms): 1 s on one shared H100.", "rev-vdW-DF2 relaxation of a slab in our DFT code, 5 runs (84 atoms): 105 to 197 s each on 16 vCPUs (AMD EPYC).", "rev-vdW-DF2 single point on a slab in our DFT code, with a search for lower electronic states, 4 runs (84 to 89 atoms): 224 to 655 s each on 16 vCPUs (AMD EPYC, Intel Xeon).", "a search for a fragment's poses with the learned potential PET-MAD (77 atoms): 363 s on 16 vCPUs (AMD EPYC).", "a search for a step's saddles with the learned potential PET-MAD, 2 runs (77 to 89 atoms): 1,602 to 1,985 s each on 16 vCPUs (AMD EPYC, Intel Xeon).", "a search for a fragment's poses among spectators with the learned potential PET-MAD (89 atoms): 315 s on 16 vCPUs (AMD EPYC).", "rev-vdW-DF2 search for a saddle and its ends in our DFT code, with the learned potential PET-MAD choosing the steps (89 atoms): 698 s on 16 vCPUs (AMD EPYC).", "r²SCAN+rVV10 single point on a slab in our DFT code, with a search for lower electronic states, 2 runs (84 to 89 atoms): 152 to 157 s each on 16 vCPUs (AMD EPYC).", "optB88-vdW single point on a slab in our DFT code, with a search for lower electronic states, 2 runs (84 to 89 atoms): 64 to 151 s each on 16 vCPUs (AMD EPYC, Intel Xeon).", "RPBE single point on a slab in our DFT code, with a search for lower electronic states, 2 runs (84 to 89 atoms): 37 to 47 s each on 16 vCPUs (AMD EPYC).", "rev-vdW-DF2 force constants of an adsorbate by finite differences in our DFT code (89 atoms): 622 s on 16 vCPUs (Intel Xeon)."]}